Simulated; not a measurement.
{"series": "Binding of L, with a charge of 0, to give In(III) with 2 × L, at a net charge of +3", "what_changes": "the ligand L", "about": "These values are gathered from the members' own records, and the series may have further members that aren't given here. A pair of members is compared in the methods that have both. The methods disagree on it if two put it in opposite orders, each by more than any stated margin, and it's otherwise too close to tell if one is within that margin. Signs are counted likewise. A percentage is null where the mean size is within the margin. Agreement between methods doesn't show that they're right.", "quantities": [{"quantity": "log₁₀ K of binding, with 12 outer waters", "methods_and_checks": ["Single points in def2-TZVPD and SMD water, with any CCSD(T) in a local approximation (DLPNO) and near its basis limit, on B3LYP-D4's structures and vibrations of the lowest forms that a learned potential proposed, at 25 °C. Any CCSD(T) has ωB97M-V's outer waters. All methods share their arrangements, which scatter by about 6 kJ/mol a solute, so small differences between members may be chance. Against 553 binding constants that were measured, or follow from measured constants, ωB97M-V's values with 12 outer waters were 2.5 powers of ten off on average (50% of their mean size), with a mean error of +1.8. The other methods' average misses were: PBE0-D3(BJ) 3.3, r²SCAN-D4 2.9, CCSD(T) 2.5 (on 131). Between like-charged cases that differ only in the ion or the ligand, the 2741 changes were off by 67% of their measured mean size, and 92% of the 1754 of a power of ten or more had the right sign. Within one oxidation state, the 2708 changes were off by 67% of their measured mean size, and 92% of the 1736 of a power of ten or more had the right sign. The check of ωB97M-V, whose marks were 2 powers of ten, 50% and 85%, was missed."], "members": [{"member": "1,2,4-triazole, as C₂H₃N₃", "note": "[In(C₂H₃N₃)(H₂O)₅]³⁺ + C₂H₃N₃ ⇌ [In(C₂H₃N₃)₂(H₂O)₄]³⁺ + H₂O. Its record lists a doubt.", "ωB97M-V": 1.2, "PBE0-D3(BJ)": 0.9, "r²SCAN-D4": 0.8}, {"member": "ammonia, as NH₃", "note": "[In(NH₃)(H₂O)₅]³⁺ + NH₃ ⇌ [In(NH₃)₂(H₂O)₄]³⁺ + H₂O.", "ωB97M-V": 2.4, "PBE0-D3(BJ)": 2.7, "r²SCAN-D4": 2.0, "CCSD(T)": 2.5}, {"member": "benzotriazole, as C₆H₅N₃", "note": "[In(C₆H₅N₃)(H₂O)₅]³⁺ + C₆H₅N₃ ⇌ [In(C₆H₅N₃)₂(H₂O)₄]³⁺ + H₂O.", "ωB97M-V": 2.3, "PBE0-D3(BJ)": 1.8, "r²SCAN-D4": 1.1}, {"member": "ethanolamine, as C₂H₇NO", "note": "[In(C₂H₇NO)(H₂O)₄]³⁺ + C₂H₇NO ⇌ [In(C₂H₇NO)₂(H₂O)₂]³⁺ + 2 H₂O. Its record lists a doubt.", "ωB97M-V": 3.4, "PBE0-D3(BJ)": 3.9, "r²SCAN-D4": 2.9, "CCSD(T)": 4.2}, {"member": "ethylenediamine, as C₂H₈N₂", "note": "[In(C₂H₈N₂)(H₂O)₄]³⁺ + C₂H₈N₂ ⇌ [In(C₂H₈N₂)₂(H₂O)₂]³⁺ + 2 H₂O. Its record lists a doubt.", "ωB97M-V": 11.0, "PBE0-D3(BJ)": 11.5, "r²SCAN-D4": 9.1, "CCSD(T)": 11.9}, {"member": "hydroxylamine, as NH₂OH", "note": "[In(NH₂OH)(H₂O)₅]³⁺ + NH₂OH ⇌ [In(NH₂OH)₂(H₂O)₄]³⁺ + H₂O.", "ωB97M-V": 1.1, "PBE0-D3(BJ)": 1.9, "r²SCAN-D4": 1.2, "CCSD(T)": 1.3}, {"member": "imidazole, as C₃H₄N₂", "note": "[In(C₃H₄N₂)(H₂O)₅]³⁺ + C₃H₄N₂ ⇌ [In(C₃H₄N₂)₂(H₂O)₄]³⁺ + H₂O.", "ωB97M-V": 4.1, "PBE0-D3(BJ)": 4.2, "r²SCAN-D4": 3.0}, {"member": "pyrazole, as C₃H₄N₂", "note": "[In(C₃H₄N₂)(H₂O)₅]³⁺ + C₃H₄N₂ ⇌ [In(C₃H₄N₂)₂(H₂O)₄]³⁺ + H₂O. Its record lists a doubt.", "ωB97M-V": 2.4, "PBE0-D3(BJ)": 2.1, "r²SCAN-D4": 1.9}], "agreement": {"margin": 0.5, "all methods": {"on_each_member's_sign": {"agree": 8, "disagree": 0}, "on_each_pair's_order": {"agree": 20, "disagree": 0, "too_close_to_tell": 8}}, "PBE0-D3(BJ) against ωB97M-V": {"on_each_member's_sign": {"agree": 8, "disagree": 0}, "on_each_pair's_order": {"agree": 21, "disagree": 0, "too_close_to_tell": 7}, "mean_difference": 0.138, "mean_absolute_difference_as_percent_of_the_mean_size": 11.8, "mean_absolute_difference_in_changes_between_members_as_percent_of_their_mean_size": 18.0}, "r²SCAN-D4 against ωB97M-V": {"on_each_member's_sign": {"agree": 8, "disagree": 0}, "on_each_pair's_order": {"agree": 21, "disagree": 0, "too_close_to_tell": 7}, "mean_difference": -0.737, "mean_absolute_difference_as_percent_of_the_mean_size": 21.9, "mean_absolute_difference_in_changes_between_members_as_percent_of_their_mean_size": 23.1}, "CCSD(T) against ωB97M-V": {"on_each_member's_sign": {"agree": 4, "disagree": 0}, "on_each_pair's_order": {"agree": 6, "disagree": 0}, "mean_difference": 0.5, "mean_absolute_difference_as_percent_of_the_mean_size": 11.2, "mean_absolute_difference_in_changes_between_members_as_percent_of_their_mean_size": 9.8}}}, {"quantity": "log₁₀ K of binding, with no outer waters", "methods_and_checks": ["Single points in def2-TZVPD and SMD water, with any CCSD(T) in a local approximation (DLPNO) and near its basis limit, on B3LYP-D4's structures and vibrations of the lowest forms that a learned potential proposed, at 25 °C. Each species' form was chosen by ωB97M-V, allowing for outer waters, and so needn't be its lowest without them, or in another method. Against 553 binding constants that were measured, or follow from measured constants, ωB97M-V's values with no outer waters were 9.3 powers of ten off on average (185% of their mean size), with a mean error of +9.3. The other methods' average misses were: PBE0-D3(BJ) 10.0, r²SCAN-D4 10.1, LC-ωPBE-D3(BJ) 10.4, CCSD(T) 9.1 (on 188). Between like-charged cases that differ only in the ion or the ligand, the 2741 changes were off by 121% of their measured mean size, and 93% of the 1754 of a power of ten or more had the right sign. Within one oxidation state, the 2708 changes were off by 120% of their measured mean size, and 93% of the 1736 of a power of ten or more had the right sign. The check of ωB97M-V, whose marks were 2 powers of ten, 50% and 85%, was missed."], "members": [{"member": "1,2,4-triazole, as C₂H₃N₃", "note": "[In(C₂H₃N₃)(H₂O)₅]³⁺ + C₂H₃N₃ ⇌ [In(C₂H₃N₃)₂(H₂O)₄]³⁺ + H₂O. Its record lists a doubt.", "ωB97M-V": 1.1, "PBE0-D3(BJ)": 1.7, "r²SCAN-D4": 0.9, "LC-ωPBE-D3(BJ)": 2.1}, {"member": "ammonia, as NH₃", "note": "[In(NH₃)(H₂O)₅]³⁺ + NH₃ ⇌ [In(NH₃)₂(H₂O)₄]³⁺ + H₂O.", "ωB97M-V": 6.1, "PBE0-D3(BJ)": 7.1, "r²SCAN-D4": 6.4, "LC-ωPBE-D3(BJ)": 7.0, "CCSD(T)": 6.2}, {"member": "benzotriazole, as C₆H₅N₃", "note": "[In(C₆H₅N₃)(H₂O)₅]³⁺ + C₆H₅N₃ ⇌ [In(C₆H₅N₃)₂(H₂O)₄]³⁺ + H₂O.", "ωB97M-V": 1.3, "PBE0-D3(BJ)": 1.7, "r²SCAN-D4": 0.9, "LC-ωPBE-D3(BJ)": 2.5}, {"member": "ethanolamine, as C₂H₇NO", "note": "[In(C₂H₇NO)(H₂O)₄]³⁺ + C₂H₇NO ⇌ [In(C₂H₇NO)₂(H₂O)₂]³⁺ + 2 H₂O. Its record lists a doubt.", "ωB97M-V": 8.1, "PBE0-D3(BJ)": 8.8, "r²SCAN-D4": 7.8, "LC-ωPBE-D3(BJ)": 9.6, "CCSD(T)": 9.0}, {"member": "ethylenediamine, as C₂H₈N₂", "note": "[In(C₂H₈N₂)(H₂O)₄]³⁺ + C₂H₈N₂ ⇌ [In(C₂H₈N₂)₂(H₂O)₂]³⁺ + 2 H₂O. Its record lists a doubt.", "ωB97M-V": 15.1, "PBE0-D3(BJ)": 16.6, "r²SCAN-D4": 15.0, "LC-ωPBE-D3(BJ)": 17.4, "CCSD(T)": 16.0}, {"member": "hydroxylamine, as NH₂OH", "note": "[In(NH₂OH)(H₂O)₅]³⁺ + NH₂OH ⇌ [In(NH₂OH)₂(H₂O)₄]³⁺ + H₂O.", "ωB97M-V": 3.8, "PBE0-D3(BJ)": 4.7, "r²SCAN-D4": 4.9, "LC-ωPBE-D3(BJ)": 4.6, "CCSD(T)": 4.1}, {"member": "imidazole, as C₃H₄N₂", "note": "[In(C₃H₄N₂)(H₂O)₅]³⁺ + C₃H₄N₂ ⇌ [In(C₃H₄N₂)₂(H₂O)₄]³⁺ + H₂O.", "ωB97M-V": 4.5, "PBE0-D3(BJ)": 5.0, "r²SCAN-D4": 4.3, "LC-ωPBE-D3(BJ)": 5.8}, {"member": "pyrazole, as C₃H₄N₂", "note": "[In(C₃H₄N₂)(H₂O)₅]³⁺ + C₃H₄N₂ ⇌ [In(C₃H₄N₂)₂(H₂O)₄]³⁺ + H₂O. Its record lists a doubt.", "ωB97M-V": 3.1, "PBE0-D3(BJ)": 3.6, "r²SCAN-D4": 2.7, "LC-ωPBE-D3(BJ)": 4.1}], "agreement": {"margin": 0.5, "all methods": {"on_each_member's_sign": {"agree": 8, "disagree": 0}, "on_each_pair's_order": {"agree": 25, "disagree": 1, "too_close_to_tell": 2}}, "PBE0-D3(BJ) against ωB97M-V": {"on_each_member's_sign": {"agree": 8, "disagree": 0}, "on_each_pair's_order": {"agree": 26, "disagree": 0, "too_close_to_tell": 2}, "mean_difference": 0.763, "mean_absolute_difference_as_percent_of_the_mean_size": 14.2, "mean_absolute_difference_in_changes_between_members_as_percent_of_their_mean_size": 8.1}, "r²SCAN-D4 against ωB97M-V": {"on_each_member's_sign": {"agree": 8, "disagree": 0}, "on_each_pair's_order": {"agree": 26, "disagree": 1, "too_close_to_tell": 1}, "mean_difference": -0.025, "mean_absolute_difference_as_percent_of_the_mean_size": 7.0, "mean_absolute_difference_in_changes_between_members_as_percent_of_their_mean_size": 10.3}, "LC-ωPBE-D3(BJ) against ωB97M-V": {"on_each_member's_sign": {"agree": 8, "disagree": 0}, "on_each_pair's_order": {"agree": 26, "disagree": 0, "too_close_to_tell": 2}, "mean_difference": 1.25, "mean_absolute_difference_as_percent_of_the_mean_size": 23.2, "mean_absolute_difference_in_changes_between_members_as_percent_of_their_mean_size": 10.3}, "CCSD(T) against ωB97M-V": {"on_each_member's_sign": {"agree": 4, "disagree": 0}, "on_each_pair's_order": {"agree": 6, "disagree": 0}, "mean_difference": 0.55, "mean_absolute_difference_as_percent_of_the_mean_size": 6.6, "mean_absolute_difference_in_changes_between_members_as_percent_of_their_mean_size": 8.4}}}, {"quantity": "the product's shortest bond from the centre to that ligand, in Å", "methods_and_checks": ["B3LYP-D4 in C-PCM water, with no outer waters. Each species' form was chosen by ωB97M-V, allowing for outer waters, and so needn't be its lowest without them, or in another method."], "members": [{"member": "1,2,4-triazole, as C₂H₃N₃", "note": "In [In(C₂H₃N₃)₂(H₂O)₄]³⁺.", "B3LYP-D4": 2.198}, {"member": "ammonia, as NH₃", "note": "In [In(NH₃)₂(H₂O)₄]³⁺.", "B3LYP-D4": 2.203}, {"member": "benzotriazole, as C₆H₅N₃", "note": "In [In(C₆H₅N₃)₂(H₂O)₄]³⁺.", "B3LYP-D4": 2.211}, {"member": "ethanolamine, as C₂H₇NO", "note": "In [In(C₂H₇NO)₂(H₂O)₂]³⁺.", "B3LYP-D4": 2.219}, {"member": "ethylenediamine, as C₂H₈N₂", "note": "In [In(C₂H₈N₂)₂(H₂O)₂]³⁺.", "B3LYP-D4": 2.252}, {"member": "hydroxylamine, as NH₂OH", "note": "In [In(NH₂OH)₂(H₂O)₄]³⁺.", "B3LYP-D4": 2.132}, {"member": "imidazole, as C₃H₄N₂", "note": "In [In(C₃H₄N₂)₂(H₂O)₄]³⁺.", "B3LYP-D4": 2.164}, {"member": "pyrazole, as C₃H₄N₂", "note": "In [In(C₃H₄N₂)₂(H₂O)₄]³⁺.", "B3LYP-D4": 2.183}]}]}